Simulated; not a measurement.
{"formula": "RbKMnF6", "space_group": "F-43m", "property": "band gap and magnetic moments under pressure", "method": {"name": "r²SCAN+U (U = 1.7 eV on Mn), from cells of slightly less and more volume with the shape and atoms relaxed, at 0 K", "program": "dft", "known_error": "In our tests of r²SCAN on nine mostly stiff crystals without moments, the gap's dE/d ln V was on average 1.0 eV from the measured one and its dE/dP 7 meV per GPa, though a soft crystal's error per GPa can be many times that, and those tests say nothing of a magnet's slopes."}, "notes": ["The remaining notes are on the crystal's structure and ground state.", "In our tests on five chlorides and bromides, the gap in r²SCAN with a U was up to 1.5 eV too narrow. We have tested no fluoride, whose gap may be several eV too narrow.", "r²SCAN+U can choose the wrong magnetic order, or give one to a crystal that really has none."], "caution": "Some of these results are doubtful; see the notes after them.", "values": {"gap_slope_with_pressure_meV_per_GPa": -16.0, "gap_slope_with_log_volume_eV": 0.35, "least_direct_gap_slope_with_log_volume_eV": 0.35, "log_moment_slope_with_log_volume": 0.02, "hydrostatic_bulk_modulus_GPa": 21.8}, "structure": {"cell": {"a": 8.319}, "sites": [["Rb", "4a", 0, 0, 0], ["K", "4b", 0.5, 0.5, 0.5], ["Mn", "4c", 0.25, 0.25, 0.25], ["F", "24g", 0.0322, 0.25, 0.25]], "relaxed_in": "r²SCAN+U (U = 1.7 eV on Mn)", "starting_structure": "a calculated one from the Materials Project"}, "ground_state": {"method": "r²SCAN+U", "program": "dft", "energy_above_hull_meV_per_atom": 7, "band_gap_eV": 4.08, "magnetic_order": "ferromagnetic", "kind_of_order_is_decided_in_this_method": false}, "notes_on_the_results": {"notes": ["With 2% less and more volume (steps of 0.02 in ln V), and the shape and atoms relaxed, in the same magnetic order, the pressure changes by +0.45 and −0.42 GPa, which is a bulk modulus of 21.8 GPa.", "The r²SCAN+U gap changes by −8 meV when squeezed and by +6 meV when stretched, so dE/d ln V is 0.35 eV and dE/dP is −16.0 meV per GPa.", "The gap stays direct, so the least direct gap has nearly the same slope.", "The integral of the spin density's size, which is 0.37 μB per atom, changes by −0.04% when squeezed and by +0.05% when stretched, so d ln m/d ln V is 0.02. The net moment doesn't change.", "A slope of under 1 eV in the volume is within the method's error, so even its sign is unsure.", "The remaining notes are on the crystal's structure and ground state.", "The magnetic order is undecided, since the lowest states are too close to rank with confidence.", "The gap depends on the order: in r²SCAN+U and on the same k-points, another state, with opposed spins and no net moment, has a gap that is 0.07 eV wider."]}, "run_times": {"this_property": ["r²SCAN+U relaxation in a fixed cell, 3 runs (9 atoms, 7×7×7 k-mesh, spin-polarised): from 7 s (1 step) to 10 s (3 steps) on 16 vCPUs (Intel Xeon), summing to 27 s.", "r²SCAN+U single point with band energies, 3 runs (9 atoms, 7×7×7 k-mesh, bands at 23 k-points, spin-polarised): 18 to 95 s each on 4 vCPUs (Intel Xeon), summing to 2.2 min.", "Together these used 16 vCPU-minutes."]}}